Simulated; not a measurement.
{"formula": "GaOF", "space_group": "Pmmn", "property": "electric field gradients and quadrupole couplings", "method": {"name": "r²SCAN+rVV10", "program": "dft", "known_error": "In our tests on 74 crystals, 83 quadrupole couplings of various elements lay typically 10% from the measured ones, and within 25% four times in five, though small ones can be far off."}, "notes": ["The gradients are for atoms at rest. Vzz is the tensor's principal value of largest size. A coupling is the size of eQVzz/h, for the isotope's tabulated quadrupole moment Q (Stone, IAEA, INDC(NDS)-0833, 2021).", "The remaining notes are on the crystal's structure and ground state.", "The gap in r²SCAN+rVV10 is typically 20 to 30% too narrow, by our tests."], "caution": "Some of these results are doubtful; see the notes after them.", "structure": {"origin_choice": 2, "cell": {"a": 2.99, "b": 3.767, "c": 5.652}, "sites": [["Ga", "2a", 0.25, 0.25, 0.1579], ["O", "2b", 0.25, 0.75, 0.0873], ["F", "2b", 0.25, 0.75, 0.6277]], "relaxed_in": "r²SCAN+rVV10", "starting_structure": "a guess, made by putting other elements into a known structure and scaling its cell"}, "values": {"sites": {"Ga": {"Vzz_1e21_V_per_m2": -5.27, "asymmetry": 0.9, "Vzz_axis": "along b (towards a neighbouring O)", "isotope": "69Ga", "quadrupole_coupling_size_MHz": 21.8, "highest_NQR_line_MHz": 12.3}, "O": {"Vzz_1e21_V_per_m2": 4.34, "asymmetry": 0.16, "isotope": "17O", "quadrupole_coupling_size_MHz": 2.69, "highest_NQR_line_MHz": 0.802}, "F": {"Vzz_1e21_V_per_m2": 9.59, "asymmetry": 0.91}}}, "ground_state": {"method": "r²SCAN+rVV10", "program": "dft", "energy_above_hull_meV_per_atom": 64, "magnetic_order": "none"}, "notes_on_the_results": {"notes": ["By Löwdin's projections, Ga's p orbital along the axis of Vzz holds 0.42 electrons, and the two across it 0.38 each on average. These counts move charge from anions to cations, so they compare only between sites with like neighbours, and to about 0.03 electron. In our tests an imbalance of under 0.2 electron followed the gradient poorly.", "Where the asymmetry is near 1, Vzz's sign and axis say little.", "The remaining notes are on the crystal's structure and ground state.", "The crystal's relaxation moved far from the starting structure.", "Another structure of this formula, one from OQMD in space group P4_12_12, lies 48 meV per atom below the crystal."]}, "run_times": {"this_property": ["r²SCAN+rVV10 single point with electric field gradients (6 atoms, 600 k-points): 9 s on 4 vCPUs (AMD EPYC).", "r²SCAN+rVV10 single point (6 atoms, 600 k-points): 10 s on 4 vCPUs (AMD EPYC).", "Together these used 76 vCPU-seconds."]}}